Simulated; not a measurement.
{"formula": "YbNiAl2", "space_group": "Cmcm", "property": "a calculation that gave no result", "of": {"calculation": "harmonic phonons", "settings": {"functional": "r2SCAN", "listed": true, "wide": true}}, "method": {"name": "harmonic phonons, for the crystal as relaxed in r²SCAN", "program": "dft"}, "notes": ["The remaining notes are on the crystal's structure and ground state.", "r²SCAN binds trivalent Yb too weakly, by about 0.6 eV for each Yb atom beyond its usual error, and divalent YbCl₂ by 0.4, in our tests against measurement. It also puts Yb's filled 4f levels too high, which narrows the gap of a compound of divalent Yb or closes it."], "caution": "The crystal's structure or ground state is in some doubt; see the notes after the results.", "structure": {"cell": {"a": 4.012, "b": 10.07, "c": 6.962}, "sites": [["Yb", "4c", 0, 0.0556, 0.25], ["Ni", "4c", 0, 0.7817, 0.25], ["Al", "8f", 0, 0.3375, 0.0558]], "relaxed_in": "r²SCAN", "starting_structure": "a measured one from the Crystallography Open Database"}, "ground_state": {"method": "r²SCAN", "program": "dft", "energy_above_hull_meV_per_atom": 0, "magnetic_order": "antiferromagnetic", "kind_of_order_is_decided_in_this_method": false}, "notes_on_the_results": {"notes": ["It was stopped before it finished.", "The remaining notes are on the crystal's structure and ground state.", "The magnetic order is undecided, since the lowest states are too close to rank with confidence. DFT often gives a metal weak moments that the real one lacks, so this one's may not be real.", "Spin–orbit coupling takes the ground state's density of states at the Fermi level from 1.26 to 2.29 per eV per atom. So large a change may come from a sharp peak, and is then unreliable.", "Spin–orbit coupling takes the ground state's largest spin moment from 0.29 to 0.17 μB."]}, "run_times": {"this_calculation": ["r²SCAN single point, with its SCF unconverged, 60 runs (spin-polarised): from 18 min (16 atoms, 384 k-points) to 3.2 h (32 atoms, 192 k-points) on 16 vCPUs, summing to 77 h.", "r²SCAN single point, with its SCF unconverged, 40 runs (64 atoms, 96 k-points, spin-polarised): 51 min to 2.5 h each on 32 vCPUs, summing to 74 h.", "r²SCAN single point, 3 runs (spin-polarised): from 17 min (16 atoms, 384 k-points) to 26 min (32 atoms, 192 k-points) on 16 vCPUs (Intel Xeon), summing to 64 min.", "r²SCAN single point, 13 runs (spin-polarised): from 10 min (16 atoms, 384 k-points) to 94 min (32 atoms, 192 k-points) on 32 vCPUs, summing to 9.4 h.", "Together these used 3906 vCPU-hours."]}}